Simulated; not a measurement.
{"series": "About 7.5 foreign atoms per nm² between Mo(110) and W(110)", "what_changes": "their element", "about": "These values are gathered from the members' own records, and the series may have further members that aren't given here. A pair of members is compared in the methods that have both. The methods disagree on it if two put it in opposite orders, each by more than any stated margin, and it's otherwise too close to tell if one is within that margin. Signs are counted likewise. A percentage is null where the mean size is within the margin. Agreement between methods doesn't show that they're right.", "quantities": [{"quantity": "the specific resistance at 300 K, in fΩ m²", "methods_and_checks": ["Landauer transmission at zero bias between perfect leads, by plane-wave DFT, with every method on one structure. The value is 1/G − (1/G₁ + 1/G₂)/2, where G₁ and G₂ are the ballistic conductances of the two leads alone. A join with foreign atoms is in the lowest form that was found with the conductors' faces free to rearrange, and not as a process would leave it. Leads of one conductor are aligned or twinned, so their clean join has no ordinary grain boundary and little or no resistance, whereas two conductors' has its own. Its values can differ twofold between nearly tied forms, or between repeats. This method missed its lab check. On sharp joins of 27 pairs of elemental metals, the main method differed from the resistances measured in cold, mostly sputtered multilayers by a factor of 1.8 on average, with 16 too high, and several off by over threefold. A magnet counted by a quarter of the sum of its two spins' resistances. Without the 4 pairs that mix most in those samples the mean factor was 1.6. Where two pairs' measurements differ by over 75%, it ordered them rightly 83% of the time. Through a layer of h-BN it was many orders of magnitude under the one measurement, whose transferred sheet may not have been in clean contact. We found no usable measurement for a conducting liner, a residue or a compound's join."], "members": [{"member": "C", "note": "It has 7.1 per nm². 8:8 cells of Mo:W, with their closest rows 0° apart and strains of up to 0.3%. From the bottom up, the repeat's layers of atoms around the C are 8 Mo / 8 Mo / 4 C / 8 Mo / 8 W, with 2.3, 1.3, 1.3 and 2.3 Å between their mean heights. The plane there that the fewest bonds between the leads' atoms cross has 46% as many as in the lower crystal, counting a bond as fading from 2.82 to 3.15 Å. Other forms, in r²SCAN: 0.991 (0.08 J/m² higher) and 1.2 (0.11 J/m² higher).", "r²SCAN": 1.03, "PBEsol": 0.944, "LAK": 1.16, "PBEsol+SOC": 1.06}, {"member": "Cl", "note": "It has 7.1 per nm². 8:8 cells of Mo:W, with their closest rows 0° apart and strains of up to 0.3%. From the bottom up, the repeat's layers of atoms around the Cl are 8 Mo / 4 Cl + 4 Mo / 7 Mo + 1 W, with 2.3 and 2.3 Å between their mean heights. The plane there that the fewest bonds between the leads' atoms cross has 46% as many as in the lower crystal, counting a bond as fading from 2.82 to 3.15 Å. Other forms, in r²SCAN: 1.5 (0.01 J/m² higher) and 1.53 (0.02 J/m² higher).", "r²SCAN": 1.9, "PBEsol": 1.7, "LAK": 2.19, "PBEsol+SOC": 1.85}, {"member": "F", "note": "It has 7.1 per nm². 8:8 cells of Mo:W, with their closest rows 0° apart and strains of up to 0.3%. From the bottom up, the repeat's layers of atoms around the F are 8 Mo / 8 Mo / 2 F / 6 Mo + 2 F / 8 W / 8 W, with 2.2, 1.3, 1.2, 2.2 and 2.2 Å between their mean heights. The plane there that the fewest bonds between the leads' atoms cross has 67% as many as in the lower crystal, counting a bond as fading from 2.82 to 3.15 Å. Other forms, in r²SCAN: 1.23 (0.02 J/m² higher) and 1.12 (0.04 J/m² higher).", "r²SCAN": 1.28, "PBEsol": 1.14, "LAK": 1.47, "PBEsol+SOC": 1.29}, {"member": "N", "note": "It has 7.1 per nm². 8:8 cells of Mo:W, with their closest rows 0° apart and strains of up to 0.3%. From the bottom up, the repeat's layers of atoms around the N are 8 Mo / 8 Mo / 4 N / 8 Mo / 8 W, with 2.2, 1.3, 1.3 and 2.2 Å between their mean heights. The plane there that the fewest bonds between the leads' atoms cross has 46% as many as in the lower crystal, counting a bond as fading from 2.82 to 3.15 Å. Other forms, in r²SCAN: 1.25 (0.04 J/m² higher) and 1.27 (0.10 J/m² higher).", "r²SCAN": 1.06, "PBEsol": 0.985, "LAK": 1.14, "PBEsol+SOC": 1.11}, {"member": "O", "note": "It has 7.1 per nm². 8:8 cells of Mo:W, with their closest rows 0° apart and strains of up to 0.3%. From the bottom up, the repeat's layers of atoms around the O are 8 Mo / 8 Mo / 3 O / 7 Mo / 1 O / 8 W / 8 W, with 2.2, 1.2, 1.2, 1.0, 1.3 and 2.2 Å between their mean heights. The plane there that the fewest bonds between the leads' atoms cross has 64% as many as in the lower crystal, counting a bond as fading from 2.82 to 3.15 Å. Other forms, in r²SCAN: 0.83 (0.00 J/m² higher) and 1.02 (0.08 J/m² higher).", "r²SCAN": 1.19, "PBEsol": 1.08, "LAK": 1.32, "PBEsol+SOC": 1.21}], "agreement": {"margin": 0.02, "all methods": {"on_each_member's_sign": {"agree": 5, "disagree": 0}, "on_each_pair's_order": {"agree": 9, "disagree": 0, "too_close_to_tell": 1}}, "PBEsol against r²SCAN": {"on_each_member's_sign": {"agree": 5, "disagree": 0}, "on_each_pair's_order": {"agree": 10, "disagree": 0}, "mean_difference": -0.122, "mean_absolute_difference_as_percent_of_the_mean_size": 9.5, "mean_absolute_difference_in_changes_between_members_as_percent_of_their_mean_size": 15.5}, "LAK against r²SCAN": {"on_each_member's_sign": {"agree": 5, "disagree": 0}, "on_each_pair's_order": {"agree": 9, "disagree": 0, "too_close_to_tell": 1}, "mean_difference": 0.164, "mean_absolute_difference_as_percent_of_the_mean_size": 12.7, "mean_absolute_difference_in_changes_between_members_as_percent_of_their_mean_size": 24.5}, "PBEsol+SOC against r²SCAN": {"on_each_member's_sign": {"agree": 5, "disagree": 0}, "on_each_pair's_order": {"agree": 10, "disagree": 0}, "mean_difference": 0.012, "mean_absolute_difference_as_percent_of_the_mean_size": 2.5, "mean_absolute_difference_in_changes_between_members_as_percent_of_their_mean_size": 11.2}}}, {"quantity": "the least work of separation that was found, with the foreign atoms free to take either face, in J/m²", "methods_and_checks": ["Plane-wave DFT, at 0 K, with the other methods as single points. A join with foreign atoms is in the lowest form that was found with the conductors' faces free to rearrange, and not as a process would leave it. Leads of one conductor are aligned or twinned, so their clean join has no ordinary grain boundary and little or no resistance, whereas two conductors' has its own. Its values can differ twofold between nearly tied forms, or between repeats. The work of separation is the least that was found for a cut at the join, with the foreign atoms free to take any place on either face, so a fast crack may need more. The leads' atoms only relax after each such move, though that can rebuild a face. None comes from or goes to the bulk on parting, so the faces keep any vacancies of the join. Works of adhesion missed our lab check, on 12 similar pairs, nearly all with Cu. Clean cells at 0 K differed from the measurements, most of which were made hot, by 99% of their size on average (10 too high)."], "members": [{"member": "C", "note": "It has 7.1 per nm². 8:8 cells of Mo:W, with their closest rows 0° apart and strains of up to 0.3%. From the bottom up, the repeat's layers of atoms around the C are 8 Mo / 8 Mo / 4 C / 8 Mo / 8 W, with 2.3, 1.3, 1.3 and 2.3 Å between their mean heights. The plane there that the fewest bonds between the leads' atoms cross has 46% as many as in the lower crystal, counting a bond as fading from 2.82 to 3.15 Å.", "r²SCAN": 5.15, "PBEsol": 5.53, "RPBE": 4.46}, {"member": "Cl", "note": "It has 7.1 per nm². 8:8 cells of Mo:W, with their closest rows 0° apart and strains of up to 0.3%. From the bottom up, the repeat's layers of atoms around the Cl are 8 Mo / 4 Cl + 4 Mo / 7 Mo + 1 W, with 2.3 and 2.3 Å between their mean heights. The plane there that the fewest bonds between the leads' atoms cross has 46% as many as in the lower crystal, counting a bond as fading from 2.82 to 3.15 Å.", "r²SCAN": 1.43, "PBEsol": 1.9, "RPBE": 0.79}, {"member": "F", "note": "It has 7.1 per nm². 8:8 cells of Mo:W, with their closest rows 0° apart and strains of up to 0.3%. From the bottom up, the repeat's layers of atoms around the F are 8 Mo / 8 Mo / 2 F / 6 Mo + 2 F / 8 W / 8 W, with 2.2, 1.3, 1.2, 2.2 and 2.2 Å between their mean heights. The plane there that the fewest bonds between the leads' atoms cross has 67% as many as in the lower crystal, counting a bond as fading from 2.82 to 3.15 Å.", "r²SCAN": 2.34, "PBEsol": 2.48, "RPBE": 1.52}, {"member": "N", "note": "It has 7.1 per nm². 8:8 cells of Mo:W, with their closest rows 0° apart and strains of up to 0.3%. From the bottom up, the repeat's layers of atoms around the N are 8 Mo / 8 Mo / 4 N / 8 Mo / 8 W, with 2.2, 1.3, 1.3 and 2.2 Å between their mean heights. The plane there that the fewest bonds between the leads' atoms cross has 46% as many as in the lower crystal, counting a bond as fading from 2.82 to 3.15 Å.", "r²SCAN": 4.2, "PBEsol": 4.49, "RPBE": 3.39}, {"member": "O", "note": "It has 7.1 per nm². 8:8 cells of Mo:W, with their closest rows 0° apart and strains of up to 0.3%. From the bottom up, the repeat's layers of atoms around the O are 8 Mo / 8 Mo / 3 O / 7 Mo / 1 O / 8 W / 8 W, with 2.2, 1.2, 1.2, 1.0, 1.3 and 2.2 Å between their mean heights. The plane there that the fewest bonds between the leads' atoms cross has 64% as many as in the lower crystal, counting a bond as fading from 2.82 to 3.15 Å. On parting, 1 Mo of the leads moved by over 1 Å (up to 3.0), and the work includes whatever that rebuilding gains.", "r²SCAN": 3.19, "PBEsol": 3.38, "RPBE": 2.38}], "agreement": {"margin": 0.05, "all methods": {"on_each_member's_sign": {"agree": 5, "disagree": 0}, "on_each_pair's_order": {"agree": 10, "disagree": 0}}, "PBEsol against r²SCAN": {"on_each_member's_sign": {"agree": 5, "disagree": 0}, "on_each_pair's_order": {"agree": 10, "disagree": 0}, "mean_difference": 0.294, "mean_absolute_difference_as_percent_of_the_mean_size": 9.0, "mean_absolute_difference_in_changes_between_members_as_percent_of_their_mean_size": 9.1}, "RPBE against r²SCAN": {"on_each_member's_sign": {"agree": 5, "disagree": 0}, "on_each_pair's_order": {"agree": 10, "disagree": 0}, "mean_difference": -0.754, "mean_absolute_difference_as_percent_of_the_mean_size": 23.1, "mean_absolute_difference_in_changes_between_members_as_percent_of_their_mean_size": 5.2}}}]}